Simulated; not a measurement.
{"formula": "LuTaO4", "space_group": "I4_1/a", "property": "elastic stiffness", "method": {"name": "r²SCAN, from the stresses under strains of about 1% with the atoms relaxed, at 0 K", "program": "dft", "known_error": "In our tests of r²SCAN on semiconductors and insulators without moments, the bulk modulus was typically 6% from the measured one (167 crystals), and the shear modulus 4%, mostly too high (57)."}, "notes": ["The constants are the independent ones, in Voigt's notation, with x along a and y in the plane of a and b.", "The values leave out spin–orbit coupling.", "The remaining notes are on the crystal's structure and ground state.", "In a wide-gap oxide of Ti, V, Nb, Ta, Mo or W, the gap in r²SCAN is typically 0 to 15% below the measured edge of absorption, by our tests."], "values": {"bulk_modulus_GPa": null, "shear_modulus_GPa": null, "young_modulus_GPa": null, "poisson_ratio": null, "elastically_stable": false, "elastic_constants_GPa": {"C11": 290, "C12": 142, "C13": 74.1, "C33": 242, "C44": 32.8, "C66": -30.8, "C16": 72.0}, "density_g_per_cm3": 9.8}, "measured": ["Measured on LuTaO4 (phase not stated): density 9.75 g/cm³."], "structure": {"origin_choice": 2, "cell": {"a": 5.134, "c": 10.794}, "sites": [["Lu", "4a", 0, 0.25, 0.125], ["Ta", "4b", 0, 0.25, 0.625], ["O", "16f", 0.1848, 0.0007, 0.2834]], "relaxed_in": "r²SCAN", "starting_structure": "a guess, made by putting other elements into another crystal's structure, and relaxing or resizing it with learned potentials"}, "ground_state": {"method": "r²SCAN", "program": "dft", "energy_above_hull_meV_per_atom": 14, "magnetic_order": "none"}, "notes_on_the_results": {"notes": ["The crystal is mechanically unstable, and has no moduli: a strain in the proportions ε₁ = −0.3, ε₂ = 0.3, ε₆ = 1 lowers its energy.", "The remaining notes are on the crystal's structure and ground state.", "The crystal lies 14 meV per atom above another structure of this formula, one from the Materials Project in space group P2/c."]}, "run_times": {"this_property": ["r²SCAN relaxation in a fixed cell for the elastic constants, 4 runs (12 atoms, 128 k-points, 5 steps): 13 to 19 s each on 16 vCPUs, summing to 64 s.", "r²SCAN relaxation in a fixed cell for the elastic constants (12 atoms, 128 k-points, 1 step): 10 s on 4 vCPUs (AMD EPYC).", "Together these used 18 vCPU-minutes."]}}